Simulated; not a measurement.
{"property": "formation energy and charge levels of a defect in a 2D semiconductor or insulator", "host": "monolayer SnSe₂ (1T)", "formula": "SnSe2", "defect": "B on a site of Sn", "symbol": "B_Sn", "series": ["Atoms on a site of Sn, in monolayer SnSe₂, with what is put in changing", "Monolayers with B on the site of a cation, with the host changing"], "method": "Plane-wave PAW DFT in our DFT code, on a free-standing monolayer that repeats only in its plane, with no symmetry and no vibrations. r²SCAN+rVV10 made 83 rough relaxations in a cell of 36 sites at one k-point, from different sites, remade bonds, random moves and net spins, and from the lowest neutral shapes among 120 relaxations in a learned potential. The search had no starts from the learned potential PET-MAD. In 3,051 other cases its starts gave a neutral form over 0.1 eV (4% of a typical gap) below the other first starts' in 1.0%, and such a form of another defect in 2.4%. That test covered only neutral states. r²SCAN+rVV10 relaxed the lowest few at each charge in the main cell of 108 sites at Γ, and HSE06, which has no dispersion here, relaxed the lowest few of those, and each charge's shape at the next. r²SCAN+rVV10 also tried HSE06's lowest. rev-vdW-DF2 relaxed only r²SCAN+rVV10's lowest, or failing that HSE06's. Each of these three functionals has its own lattice, which is held. Forces were brought under 0.025 eV/Å. The charges from −2 to +2 were tried. The screened hybrid is a single point on HSE06's structure. It is r²SCAN with a share of exact exchange that follows the sheet's calculated screening, from 10% at short range to 100% at long range. Spin–orbit coupling is only in the values that name it, which are single points with any moment along the normal. Each listed charge's lowest state in the main cell was tested by our DFT code's search for lower electronic states. A charged cell is corrected to a lone defect by our own form of the dielectric-slab correction (after Komsa and others, Phys. Rev. X 4, 031044), with r²SCAN+rVV10's static polarisabilities and the far atoms' potentials.", "lab_check_and_known_error": "This kind missed its lab check for levels, sites and ionisation energies, and passed it for the type of doping. The levels were measured by tunnelling in Mo and W dichalcogenides on substrates, while these sheets are free, and are themselves uncertain by 0.1 to 0.35 eV. With spin–orbit shifts added, HSE06's one-electron levels missed 21 measured depths by 0.30 eV on average (14% of the gap, against a mark of 10%), mostly by being shallower, and ordered 87% of clearly different pairs rightly. Its charge transition levels missed 12 by 0.29 eV (15%), the screened hybrid's by 0.27 (14%), and both ordered only 55% rightly. HSE06 had the measured type of doping in 24 of 26 cases, and the site, shape or spin in 10 of 14, some of them measured on thicker crystals, and two hosts' ionisation energies missed by 3% on average. Before doubtful measurements were set aside those were 25 of 29, 10 of 15 and, for three hosts, 6%. No formation energy was checked against a measurement. In r²SCAN+rVV10, and mostly in Mo and W dichalcogenides, a cell about twice as large moved formation energies and levels by 0.02 eV on average (under 1% of the mean energy or gap), though a shallow carrier's can move by 0.2. In that functional VASP repeated 49 formation energies to 0.02 eV on average (0.7% of their mean size), and 99 levels to under 0.01 eV (0.3% of the gap). In 59 cases from across this kind, a search with three times the starts found an HSE06 state that was over 0.1 eV lower (4% of a typical gap) at 10 of 195 charges, by up to 0.85 eV, though at none in a Mo or W dichalcogenide.", "definitions": "A defect counts as named while its guests stay near their sites and no other atom leaves its own by most of a bond. Other defects of the same atoms, such as swaps, weren't searched in full. Charge transition levels are thermodynamic, between the lowest shapes and spins found at each charge, and include the weakly screened energy of charging a sheet in vacuum. Of the band gaps, only the screened hybrid's and G₀W₀'s have that energy too, so a level just beyond another method's edge (a negative depth) can be inside a free sheet's gap. The screened hybrid's depths can be a few tenths of an eV too large, as its gap is mostly wider than G₀W₀'s and lacks spin–orbit coupling. A substrate or a dielectric would narrow the gap, and make donors and acceptors shallower. A carrier spreads over the cell if its mean weight on the outer half of the atoms is over 60% of that on all. A charge that is only such a carrier isn't counted, and a method that doesn't hold a charge has no value for its levels. A defect that is positive at mid-gap acts as a donor, and one that is negative as an acceptor, while a neutral one may still be a deep trap. There two charges are given where a level lies within 0.1 eV, and a neutral defect's spread carrier counts as given up. The screening length is 2π times the in-plane polarisability. One-electron levels are Kohn–Sham eigenvalues above that method's valence band, aligned by the far atoms with no charge correction. They're among the ten bands on either side of the last filled one, less those that spread over the cell. Without spin or spin–orbit coupling each holds two electrons. HSE06's solid reservoirs have r²SCAN+rVV10's cells, which are scaled to its own minimum unless they hold layers, chains or molecules. In a limit that is rich in one of the host's elements, the monolayer sets the other's, and no further compound is considered. A method in which the monolayer is unstable against its elements has no such limits. Heights count from the bent sheet, and nearest atoms are in Å from the defect's middle, with z along the normal. Moments are Hirshfeld's. A small v is a vacancy.", "notes": ["At the charge +2 the atoms ended as another defect than HSE06's, or didn't settle, in rev-vdW-DF2, so those values are left out.", "At the charge +1 the atoms ended as another defect than HSE06's, or didn't settle, in rev-vdW-DF2, so those values are left out.", "At the charge 0 the atoms ended as another defect than HSE06's, or didn't settle, in rev-vdW-DF2, so those values are left out.", "At the charge -2, r²SCAN+rVV10 didn't hold a further electron at the defect.", "The charge +3 wasn't tried, and may be stable too.", "In HSE06 the charge -1 is stable over less than 0.15 eV, which is within the method's error."], "host_values": {"lattice_constants_Å": {"HSE06": [3.823], "r²SCAN+rVV10": [3.815], "rev-vdW-DF2": [3.848]}, "bonds_in_HSE06_Å": {"Sn–Se": [2.7]}, "band_gap_eV": {"HSE06": 1.52, "screened hybrid": 2.36, "r²SCAN+rVV10": 1.1, "rev-vdW-DF2": 0.71, "r²SCAN+rVV10 with spin–orbit coupling": 1.08, "G₀W₀ from r²SCAN, on HSE06's structure": 2.19}, "valence_band_from_the_vacuum_eV": {"HSE06": -6.58, "screened hybrid": -7.05, "r²SCAN+rVV10": -6.34, "rev-vdW-DF2": -6.17, "r²SCAN+rVV10 with spin–orbit coupling": -6.29}, "static_screening_length_in_r²SCAN+rVV10_Å": 57.8, "carriers_trapped_by_the_perfect_sheet": {"about": "In the same cells and methods, the sheet with no defect was searched for a pair of holes or of electrons that traps itself, from joined atoms and broken bonds, and in HSE06 for a single carrier, from a few distortions. A positive depth means that they are lower trapped than in the band, and a negative one that the state is metastable. No barrier to trapping was calculated, and none of this was checked against a measurement.", "states": [{"carriers": "two holes", "structure_in_HSE06": "Of the host's atoms, these have drawn together: Se–Se from 3.82 to 2.39 Å. Of the host's atoms, these have drawn apart: Se–Sn from 2.70 to 3.85 Å (×2). The sheet bends by 0.2 Å across the cell.", "transition": "(+2/0)", "above_the_valence_band_eV": {"HSE06": -0.08, "screened hybrid": 0.24, "r²SCAN+rVV10": -0.44}}]}, "formation_energy_eV_per_formula_unit": {"HSE06": -1.22, "r²SCAN+rVV10": -1.11, "rev-vdW-DF2": -0.81}}, "formation_energy_when_neutral_eV": {"caution": "Some of these results are doubtful; see the notes after them.", "from α-B and α-Sn": {"HSE06": 2.2, "r²SCAN+rVV10": 2.35}, "on the two limits": "They are lower bounds, since a guest's own compounds with the host's elements may form first, which can raise them by several eV.", "Sn-rich, with B from α-B": {"HSE06": 2.2, "r²SCAN+rVV10": 2.35}, "Se-rich, with B from α-B": {"HSE06": 0.98, "r²SCAN+rVV10": 1.24}, "notes_on_the_results": {"caution": ["The defect overlaps its images, so this value depends on the cell's size. In r²SCAN+rVV10 it moves by +0.24 eV from Γ to the zone's boundary. In r²SCAN+rVV10 a carrier spreads over the cell, unlike in HSE06."]}}, "charge_with_the_Fermi_level_at_mid_gap": {"HSE06": "+1", "screened hybrid": "+1", "r²SCAN+rVV10": "+1"}, "charges_stable_within_the_gap": {"HSE06": [2, 1, 0, -1], "screened hybrid": [2, 1, 0, -1]}, "charge_transition_levels": [{"transition": "(+2/+1)", "from_the_vacuum_eV": {"HSE06": -6.38, "screened hybrid": -6.43, "r²SCAN+rVV10": -6.39, "r²SCAN+rVV10 with spin–orbit coupling": -6.39}, "above_the_valence_band_eV": {"HSE06": 0.19, "screened hybrid": 0.62, "r²SCAN+rVV10": -0.06, "r²SCAN+rVV10 with spin–orbit coupling": -0.09}, "below_the_conduction_band_eV": {"HSE06": 1.33, "screened hybrid": 1.74, "r²SCAN+rVV10": 1.16, "r²SCAN+rVV10 with spin–orbit coupling": 1.17}}, {"transition": "(+1/0)", "caution": "Some of these results are doubtful; see the notes after them.", "from_the_vacuum_eV": {"HSE06": -5.44, "screened hybrid": -5.51, "r²SCAN+rVV10": -5.57, "r²SCAN+rVV10 with spin–orbit coupling": -5.56}, "above_the_valence_band_eV": {"HSE06": 1.14, "screened hybrid": 1.53, "r²SCAN+rVV10": 0.76, "r²SCAN+rVV10 with spin–orbit coupling": 0.74}, "below_the_conduction_band_eV": {"HSE06": 0.38, "screened hybrid": 0.83, "r²SCAN+rVV10": 0.34, "r²SCAN+rVV10 with spin–orbit coupling": 0.34}, "notes_on_the_results": {"caution": ["In r²SCAN+rVV10 and r²SCAN+rVV10 with spin–orbit coupling a carrier spreads over the cell, unlike in HSE06."]}}, {"transition": "(0/-1)", "caution": "Some of these results are doubtful; see the notes after them.", "from_the_vacuum_eV": {"HSE06": -5.14, "screened hybrid": -5.3, "r²SCAN+rVV10": -5.21, "r²SCAN+rVV10 with spin–orbit coupling": -5.22}, "above_the_valence_band_eV": {"HSE06": 1.44, "screened hybrid": 1.75, "r²SCAN+rVV10": 1.12, "r²SCAN+rVV10 with spin–orbit coupling": 1.08}, "below_the_conduction_band_eV": {"HSE06": 0.08, "screened hybrid": 0.61, "r²SCAN+rVV10": -0.02, "r²SCAN+rVV10 with spin–orbit coupling": 0.0}, "notes_on_the_results": {"caution": ["The defect overlaps its images, so this value depends on the cell's size. In r²SCAN+rVV10 it moves by -0.21 eV from Γ to the zone's boundary. In r²SCAN+rVV10 and r²SCAN+rVV10 with spin–orbit coupling a carrier spreads over the cell, unlike in HSE06."]}}], "agreement_of_the_methods": "HSE06 and r²SCAN+rVV10 agree on the sign of the formation energy from the elements, and span 0.15 eV, or 6% of the largest. HSE06, screened hybrid and r²SCAN+rVV10 agree on its charge at mid-gap. From the vacuum, the 3 functionals' (+2/+1) levels span 0.05 eV, or 3% of HSE06's gap. From the vacuum, the 3 functionals' (+1/0) levels span 0.13 eV, or 9% of HSE06's gap. From the vacuum, the 3 functionals' (0/-1) levels span 0.16 eV, or 11% of HSE06's gap.", "states": [{"charge": 2, "method": "HSE06", "net_spin_μB": 1, "structure": "One Se lies 1.39 Å along the normal and 0.24 Å sideways from a site of Sn, with 1 B at 2.05 Å and 2 Se at 2.33 and 2.85 Å. From it, that site's other neighbours are 3 Se at 3.39 (×2) and 3.46 Å. One B lies 0.65 Å along the normal and 0.08 Å sideways from a site of Sn, with 4 Se at 2.05 (×2) and 2.07 (×2) Å. Around a taken site of Sn, Se–Se has closed from 3.82 to 3.28 Å, Se–Se has closed from 3.82 to 3.32 Å and Se–Se has closed from 3.82 to 3.36 Å. A site of Se is empty, and around it Sn–Sn is 4.20 Å, against 3.82 Å in the perfect sheet. Those two sites are 2.70 Å apart. The sheet bends by 0.2 Å across the cell.", "largest_moments_μB": ["Se 0.45", "Se 0.27"], "Bader_charges_e": ["Se -0.16", "B +0.85"], "one_electron_levels_in_the_gap_eV": {"HSE06": ["0.35: up, filled, 90% on Se, 9% on Sn", "1.32: down, empty, 74% on Se, 25% on Sn"], "r²SCAN+rVV10 with spin–orbit coupling": ["0.33: filled", "0.84: empty"]}, "charge_correction_eV": 2.19, "nearest_atoms": ["Se 0.52 0.43 1.51", "B 0.67 0.37 -0.53", "Se 2.37 1.26 -1.28", "Se 0.74 -1.58 -1.20", "Se -0.94 1.32 -1.42", "Se 0.63 2.73 1.88", "Se 2.94 -0.98 1.99", "Sn -1.16 -3.19 -0.14", "Sn -3.26 0.43 -0.27", "Se -3.04 -4.03 1.52", "Se -4.92 -0.74 1.45", "Se 0.65 -4.08 1.62", "Se -3.00 -1.87 -1.56", "Se -3.12 2.43 1.46", "Sn 2.63 3.61 0.10", "Sn 4.54 0.26 0.22", "Sn -1.21 3.68 0.02", "Sn 2.71 -3.01 0.26"]}, {"charge": 1, "method": "HSE06", "net_spin_μB": 0, "structure": "One Se lies 1.42 Å along the normal and 0.54 Å sideways from a site of Sn, with 1 B at 2.03 Å and 1 Se at 2.31 Å. From it, that site's other neighbours are 4 Se at 3.37, 3.39 (×2) and 3.50 Å. One B lies 0.60 Å along the normal and 0.19 Å sideways from a site of Sn, with 4 Se at 2.03, 2.07 (×2) and 2.09 Å. Around a taken site of Sn, Se–Se has closed from 3.82 to 3.22 Å and Se–Se has closed from 3.82 to 3.31 Å. A site of Se is empty, and around it Sn–Sn is 4.20 Å, against 3.82 Å in the perfect sheet. Those two sites are 2.70 Å apart. The sheet bends by 0.4 Å across the cell.", "Bader_charges_e": ["Se -0.25", "B +0.85"], "one_electron_levels_in_the_gap_eV": {"HSE06": ["0.57: filled, 89% on Se, 9% on Sn"], "r²SCAN+rVV10 with spin–orbit coupling": ["0.54 (×2): filled"]}, "charge_correction_eV": 0.55, "nearest_atoms": ["Se 0.58 0.07 1.57", "B 0.67 0.42 -0.43", "Se 2.26 1.54 -1.13", "Se -0.96 1.54 -1.07", "Se 0.72 -1.37 -1.49", "Se 2.68 -0.84 1.88", "Sn -3.28 0.74 -0.07", "Sn -1.18 -2.89 -0.31", "Se 0.63 3.39 2.15", "Se -4.96 -0.50 1.55", "Se -3.03 -3.75 1.42", "Se -3.08 -1.52 -1.55", "Sn 4.43 0.59 0.20", "Sn 2.63 -2.78 -0.02", "Se -3.21 2.75 1.70", "Sn 2.46 3.94 0.42", "Se 0.58 -3.84 1.42", "Sn -1.18 4.01 0.43"], "next_states_found": [{"higher_by_eV": {"HSE06": 0.04}, "net_spin_μB": 0, "structure": "One Se lies 1.54 Å from the sheet's middle plane, bridging two atoms, with 1 B at 2.05 Å and 1 Se at 2.31 Å. One B lies 0.24 Å along the normal and 0.80 Å sideways from a site of Sn, with 4 Se at 2.05, 2.07 (×2) and 2.10 Å. From it, that site's other neighbours are 2 Se at 3.41 and 3.76 Å. Around a taken site of Sn, Se–Se has closed from 3.82 to 3.11 Å. A site of Se is empty, and around it Sn–Sn is 4.30 Å, against 3.82 Å in the perfect sheet. Those two sites are 2.70 Å apart. The sheet bends by 0.3 Å across the cell."}, {"higher_by_eV": {"HSE06": 0.37}, "net_spin_μB": 2, "structure": "One Se lies 1.36 Å along the normal and 0.23 Å sideways from a site of Sn, with 1 B at 2.05 Å and 2 Se at 2.33 and 2.85 Å. From it, that site's other neighbours are 3 Se at 3.38 (×2) and 3.46 Å. One B lies 0.69 Å along the normal and 0.12 Å sideways from a site of Sn, with 4 Se at 2.05 (×3) and 2.08 Å. Around a taken site of Sn, Se–Se has closed from 3.82 to 3.29 Å, Se–Se has closed from 3.82 to 3.31 Å and Se–Se has closed from 3.82 to 3.35 Å. A site of Se is empty, and around it Sn–Sn is 4.07 Å, against 3.82 Å in the perfect sheet. Those two sites are 2.71 Å apart. The sheet bends by 0.2 Å across the cell."}]}, {"charge": 0, "method": "HSE06", "net_spin_μB": 1, "structure": "One Se lies 1.36 Å along the normal and 0.55 Å sideways from a site of Sn, with 1 B at 2.03 Å and 1 Se at 2.31 Å. From it, that site's other neighbours are 4 Se at 3.37 (×3) and 3.51 Å. One B lies 0.65 Å along the normal and 0.20 Å sideways from a site of Sn, with 4 Se at 2.03, 2.06 and 2.08 (×2) Å. Around a taken site of Sn, Se–Se has closed from 3.82 to 3.23 Å and Se–Se has closed from 3.82 to 3.31 Å. A site of Se is empty, and around it Sn–Sn is 4.05 Å, against 3.82 Å in the perfect sheet. Those two sites are 2.70 Å apart. The sheet bends by 0.3 Å across the cell.", "largest_moments_μB": ["Sn 0.21", "Se 0.13", "Se 0.11", "Se 0.11", "Se 0.10"], "Bader_charges_e": ["Se -0.26", "B +0.85"], "one_electron_levels_in_the_gap_eV": {"HSE06": ["0.54: up, filled, 89% on Se, 10% on Sn", "1.04: up, filled, 69% on Se, 30% on Sn", "0.59: down, filled, 89% on Se, 10% on Sn"], "r²SCAN+rVV10 with spin–orbit coupling": ["0.53 (×2): filled"]}, "nearest_atoms": ["Se 0.56 0.07 1.52", "B 0.70 0.42 -0.47", "Se 0.81 -1.36 -1.51", "Se 2.28 1.58 -1.14", "Se -0.95 1.51 -1.13", "Se 2.67 -0.80 1.89", "Sn -1.18 -2.75 -0.05", "Sn -3.31 0.69 -0.17", "Se 0.61 3.39 2.12", "Se -4.99 -0.47 1.52", "Sn 2.59 -2.77 0.01", "Se -3.21 2.72 1.62", "Sn 4.43 0.59 0.20", "Sn 2.46 3.93 0.39", "Se -3.18 -3.81 1.56", "Se -3.19 -1.53 -1.59", "Sn -1.18 3.97 0.37", "Se 0.71 -3.90 1.57"], "next_states_found": [{"higher_by_eV": {"HSE06": 0.41}, "net_spin_μB": 1, "structure": "One Se lies 0.41 Å inwards and 1.14 Å sideways from a site of Se, with 1 B at 2.06 Å and 1 Sn at 2.83 Å. From it, that site's other neighbours are 1 Sn at 3.58 Å. One B lies 0.77 Å along the normal and 0.32 Å sideways from a site of Sn, with 4 Se at 2.06 and 2.10 (×3) Å. From it, that site's other neighbours are 2 Se at 3.48 and 3.78 Å. Around a taken site of Sn, Se–Se has closed from 3.82 to 3.24 Å and Se–Se has closed from 3.82 to 3.29 Å. Those two sites are 2.70 Å apart. The sheet bends by 0.2 Å across the cell."}, {"higher_by_eV": {"HSE06": 0.41}, "net_spin_μB": 3, "structure": "One Se lies 1.33 Å along the normal and 0.24 Å sideways from a site of Sn, with 1 B at 2.05 Å and 2 Se at 2.33 and 2.86 Å. From it, that site's other neighbours are 3 Se at 3.37 (×2) and 3.46 Å. One B lies 0.71 Å along the normal and 0.11 Å sideways from a site of Sn, with 4 Se at 2.05 (×3) and 2.07 Å. Around a taken site of Sn, Se–Se has closed from 3.82 to 3.27 Å, Se–Se has closed from 3.82 to 3.32 Å and Se–Se has closed from 3.82 to 3.34 Å. A site of Se is empty, and around it Sn–Sn is 4.03 Å, against 3.82 Å in the perfect sheet. Those two sites are 2.70 Å apart. The sheet bends by 0.2 Å across the cell."}]}, {"charge": -1, "method": "HSE06", "net_spin_μB": 0, "structure": "One B lies 0.78 Å along the normal and 0.42 Å sideways from a site of Sn, with 4 Se at 2.09 (×2) and 2.12 (×2) Å. From it, that site's other neighbours are 2 Se at 3.76 Å. Around a taken site of Sn, Se–Se has closed from 3.82 to 3.23 Å (×2) and Se–Se has closed from 3.83 to 3.32 Å (×2). The sheet bends by 0.2 Å across the cell.", "Bader_charges_e": ["B +0.78"], "one_electron_levels_in_the_gap_eV": {"HSE06": ["0.23: filled, 91% on Se, 8% on Sn", "0.40: filled, 92% on Se, 7% on Sn"], "r²SCAN+rVV10 with spin–orbit coupling": ["0.25 (×2): filled", "0.43 (×2): filled"]}, "charge_correction_eV": 0.56, "nearest_atoms": ["B 0.00 0.00 -0.65", "Se -1.00 -0.58 1.13", "Se 1.82 1.05 -1.03", "Se 0.42 -1.81 -1.60", "Se -1.36 1.26 -1.61", "Se 0.21 2.70 1.96", "Se 2.45 -1.17 1.97", "Sn -1.46 -3.01 -0.09", "Sn -3.34 0.24 -0.09", "Sn 4.02 0.11 0.37", "Sn 2.10 3.43 0.37", "Sn -1.48 3.50 0.17", "Sn 2.29 -3.03 0.18", "Se -3.43 -1.98 -1.63"], "next_states_found": [{"higher_by_eV": {"HSE06": 0.05}, "net_spin_μB": 0, "structure": "One Se lies 1.36 Å along the normal and 0.49 Å sideways from a site of Sn, with 1 B at 2.04 Å and 1 Se at 2.31 Å. From it, that site's other neighbours are 4 Se at 3.33, 3.39 (×2) and 3.49 Å. One B lies 0.66 Å along the normal and 0.23 Å sideways from a site of Sn, with 4 Se at 2.04 (×2), 2.08 and 2.10 Å. Around a taken site of Sn, Se–Se has closed from 3.82 to 3.24 Å and Se–Se has closed from 3.82 to 3.30 Å. A site of Se is empty, and around it Sn–Sn is 3.88 Å, against 3.82 Å in the perfect sheet. Those two sites are 2.70 Å apart. The sheet bends by 0.2 Å across the cell."}, {"higher_by_eV": {"HSE06": 0.1}, "net_spin_μB": 0, "structure": "One B lies 1.36 Å along the normal from a site of Sn, with 3 Se at 1.97 Å. From it, that site's other neighbours are 3 Se at 3.87 Å. The sheet bends by 0.2 Å across the cell."}]}], "lowest_neutral_shapes_of_the_search": [{"method": "r²SCAN+rVV10, roughly, in the small cell", "above_the_lowest_eV": 0.0, "net_spin_μB": 1, "structure": "One Se lies 1.28 Å along the normal and 0.51 Å sideways from a site of Sn, with 1 B at 2.04 Å and 1 Se at 2.33 Å. From it, that site's other neighbours are 4 Se at 3.29, 3.36, 3.38 and 3.52 Å. One B lies 0.74 Å along the normal and 0.19 Å sideways from a site of Sn, with 4 Se at 2.04, 2.08 (×2) and 2.09 Å. Around a taken site of Sn, Se–Se has closed from 3.82 to 3.25 Å and Se–Se has closed from 3.82 to 3.35 Å. A site of Se is empty, and around it Sn–Sn is 3.90 Å, against 3.82 Å in the perfect sheet. Those two sites are 2.71 Å apart. The sheet bends by 0.1 Å across the cell."}, {"method": "r²SCAN+rVV10, roughly, in the small cell", "above_the_lowest_eV": 0.04, "net_spin_μB": 1, "structure": "One Se lies 1.27 Å along the normal and 0.34 Å sideways from a site of Sn, with 1 B at 2.07 Å and 1 Se at 2.34 Å. From it, that site's other neighbours are 4 Se at 2.97, 3.37, 3.40 and 3.50 Å. One B lies 0.79 Å along the normal and 0.15 Å sideways from a site of Sn, with 4 Se at 2.06 (×2) and 2.08 (×2) Å. Around a taken site of Sn, Se–Se has closed from 3.82 to 3.29 Å and Se–Se has closed from 3.82 to 3.35 Å. A site of Se is empty, and around it Sn–Sn is 3.80 Å, against 3.82 Å in the perfect sheet. Those two sites are 2.71 Å apart."}, {"method": "r²SCAN+rVV10, roughly, in the small cell", "above_the_lowest_eV": 0.11, "net_spin_μB": 1, "structure": "One Se lies 1.25 Å along the normal and 0.52 Å sideways from a site of Sn, with 1 B at 2.04 Å and 1 Se at 2.32 Å. From it, that site's other neighbours are 4 Se at 3.32, 3.35 (×2) and 3.53 Å. One B lies 0.76 Å along the normal and 0.11 Å sideways from a site of Sn, with 4 Se at 2.04, 2.07 (×2) and 2.12 Å. Around a taken site of Sn, Se–Se has closed from 3.82 to 3.27 Å and Se–Se has closed from 3.82 to 3.36 Å. A site of Se is empty, and around it Sn–Sn is 3.98 Å, against 3.82 Å in the perfect sheet. Those two sites are 2.72 Å apart. The sheet bends by 0.2 Å across the cell."}, {"method": "r²SCAN+rVV10, roughly, in the small cell", "above_the_lowest_eV": 0.11, "net_spin_μB": 1, "structure": "One Se lies 0.43 Å inwards and 1.14 Å sideways from a site of Se, with 1 B at 2.06 Å and 1 Sn at 2.87 Å. From it, that site's other neighbours are 1 Sn at 3.54 Å. One B lies 0.78 Å along the normal and 0.32 Å sideways from a site of Sn, with 4 Se at 2.06, 2.09 (×2) and 2.13 Å. From it, that site's other neighbours are 2 Se at 3.51 and 3.69 Å. Around a taken site of Sn, Se–Se has closed from 3.82 to 3.26 Å and Se–Se has closed from 3.82 to 3.30 Å. Those two sites are 2.70 Å apart."}], "run_times": ["r²SCAN+rVV10 single point in our DFT code (36 atoms): 18 s on 4 vCPUs (AMD EPYC).", "r²SCAN+rVV10 rough relaxations of the search, up to eight in turn, in our DFT code, 19 runs (36 atoms): 53 to 1,220 s each on 4 vCPUs (AMD EPYC 9755).", "relaxations with a learned potential, and not DFT (36 atoms): 6 s on one shared H100.", "r²SCAN+rVV10 single point in our DFT code, 6 runs (108 atoms): 45 to 197 s each on 16 vCPUs (AMD EPYC, AMD EPYC 9755, Intel Xeon 6975P-C).", "r²SCAN+rVV10 relaxation in our DFT code, 19 runs (108 atoms): 193 to 778 s each on 16 vCPUs (AMD EPYC 9755, Intel Xeon 6975P-C).", "HSE06 single point in our DFT code (108 atoms): 14 s on one H200.", "HSE06 relaxation in our DFT code, 15 runs (108 atoms): 13 to 48 s each on one H100.", "HSE06 search for a lower electronic state in our DFT code, 6 runs (108 atoms): 41 to 57 s each on one H100.", "r²SCAN+rVV10 search for a lower electronic state in our DFT code, 4 runs (108 atoms): 349 to 440 s each on 16 vCPUs (AMD EPYC 9755).", "screened hybrid single point in our DFT code (108 atoms): 36 s on one H200.", "screened hybrid single point with a search for a lower electronic state in our DFT code, 4 runs (108 atoms): 59 to 123 s each on one H100.", "rev-vdW-DF2 single point in our DFT code (108 atoms): 47 s on 16 vCPUs (AMD EPYC).", "rev-vdW-DF2 relaxation with a search for a lower electronic state in our DFT code, 4 runs (108 atoms): 164 to 761 s each on 16 vCPUs (AMD EPYC 9755, Intel Xeon 6975P-C).", "r²SCAN+rVV10 spin–orbit single point in our DFT code (108 atoms): 14 s on one H200.", "r²SCAN+rVV10 spin–orbit single point with a search for a lower electronic state in our DFT code, 4 runs (108 atoms): 14 to 38 s each on one H100."]}